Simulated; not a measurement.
{"formula": "Si", "space_group": "P222_1", "property": "relaxed structure and formation energy", "method": {"name": "r²SCAN", "program": "dft", "known_error": "On elements in our tests, it missed measured volumes by 1.5% on average. Its competing phases and elements may have used any of our builds. Put on one zero, their energies agreed within 0.13 meV per atom in nine of ten, but about one magnetic run in fifty ended in another state."}, "notes": ["A learned potential took the relaxation's first steps, and DFT finished it. No distortion of lower symmetry was looked for, except any that an order of spins or orbitals brings, so the crystal may be unstable against one.", "The hull is built from a list of measured and predicted phases of these elements, in the same method. Most of those were relaxed by a learned potential and then loosely by DFT, which in a few left the potential's cell as it was.", "A label such as Si1 counts that element's sites, in the structure's order.", "The formation energy is relative to diamond Si."], "values": {"formation_energy_eV_per_atom": 0.059, "energy_above_hull_meV_per_atom": 60, "cohesive_energy_eV_per_atom": 4.61, "band_gap_eV": 1.04, "gap_is_direct": false, "least_direct_gap_eV": 1.38, "density_g_per_cm3": 2.25, "volume_Å3_per_atom": 20.74, "magnetic_order": "none", "dimensions_of_bonding": 3, "is_polar": false, "nearest_neighbours_Å": {"Si–Si": 2.32}, "neighbours": {"Si1, Si2, Si3 and Si7": "4 Si at 2.32 to 2.37 Å [tetrahedron, angles 97 to 120°]", "Si4": "4 Si (2 at 2.32 and 2 at 2.33 Å) [tetrahedron, angles 102 to 114°]", "Si5 and Si6": "4 Si at 2.36 to 2.46 Å [tetrahedron, angles 96 to 126°]"}}, "measured": ["Measured on Si (diamond cubic, Fd-3m): band gap 1.12 eV (300 K, absorptance spectroscopy with Tauc analysis).", "Measured on Si (α): band gap 1.1 eV.", "Measured on Si (Fd-3m): band gap 1.17 eV (0 K).", "Measured on Si (Fd-3m): cohesive energy 455.6 kJ/mol (heat of sublimation).", "Measured on Si (diamond, Fd-3m): cohesive energy 4.64 eV per atom (0 K).", "Measured on Si (Fd-3m): cohesive energy 4.63 eV per atom (experimental).", "Measured on Si (α): density 2.33 g/cm³ (298 K).", "Measured on Si (cubic, Fd-3m): density 2.328 g/cm³ (300 K).", "Measured on Si (diamond type, Fd-3m): density 2.33 g/cm³.", "Measured on Si (phase not stated): smallest direct gap 3.4 eV (4.2 K, at Γ point).", "Measured on Si (Fd-3m): smallest direct gap 3.29 eV (at 300 K, by electroreflectance, on a single crystal).", "Measured on Si (Fd-3m): smallest direct gap 3.4 eV (298 K, at Γ).", "Measured on Si (Fd-3m): volume 20.02 Å³/atom (298 K, diffraction).", "Measured on Si (Fd-3m): volume 20.02 Å³/atom (300 K, diffraction)."], "structure": {"cell": {"a": 5.422, "b": 12.954, "c": 5.316}, "sites": [["Si", "2a", 0.2366, 0, 0], ["Si", "2c", 0, 0.312, 0.25], ["Si", "2c", 0, 0.8871, 0.25], ["Si", "2d", 0.5, 0.0986, 0.25], ["Si", "2d", 0.5, 0.6746, 0.25], ["Si", "4e", 0.1555, 0.4152, 0.9187], ["Si", "4e", 0.2687, 0.2118, 0.4929]], "relaxed_in": "r²SCAN", "before_relaxation": {"source": "a calculated one from the Open Quantum Materials Database", "space_group": "P222_1", "cell": {"a": 5.441, "b": 12.995, "c": 5.33}, "sites": [["Si", "2a", 0.2339, 0, 0], ["Si", "2c", 0, 0.3117, 0.25], ["Si", "2c", 0, 0.8858, 0.25], ["Si", "2d", 0.5, 0.0977, 0.25], ["Si", "2d", 0.5, 0.6738, 0.25], ["Si", "4e", 0.1543, 0.4151, 0.9185], ["Si", "4e", 0.2707, 0.2121, 0.4929]]}}, "notes_on_the_results": {"notes": ["The crystal lies 60 meV per atom above another structure of this formula, a measured one (COD 4104917) in space group Fd-3m. That structure has a formation energy of 0.000 eV per atom and 20.2 Å³ per atom, and is listed with 2 atoms in its primitive cell. On its own mesh of k-points, that structure's gap is 0.8 eV in r²SCAN (a full calculation, which looks between those k-points, may find it up to 1 eV narrower, or closed).", "No moments survive from a start with parallel spins.", "The band gap is indirect, from Γ to the zone-boundary point k = (0.5, 0, 0). The least direct gap lies at Γ. Here k is in the reciprocal axes of the conventional cell.", "At its size, the gap in r²SCAN is typically 20 to 40% too narrow, by our tests, and can be under half the real one."]}, "run_times": {"relaxation_and_ground_state": ["The learned potential PET-MAD, first guess at the structure, which DFT may not use (18 atoms): 11 s on 4 vCPUs (Intel Xeon).", "r²SCAN single point, 2 runs (18 atoms): 11 s (36 k-points, spin-polarised) and 11 s (100 k-points) on 4 vCPUs (AMD EPYC).", "r²SCAN relaxation (18 atoms, 36 k-points, 5 steps): 7 s on 16 vCPUs (AMD EPYC).", "r²SCAN single point with band energies (18 atoms, 36 k-points, bands at 71 k-points): 9 s on 16 vCPUs (AMD EPYC).", "r²SCAN single point with band energies (18 atoms, 36 k-points, bands at 19 k-points): 11 s on 4 vCPUs (AMD EPYC).", "Together these used 7.2 vCPU-minutes."]}}